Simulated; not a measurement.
{"material": "amorphous Be₀.₉Si₀.₁O₁.₁ on Si", "family": "amorphous insulators on silicon, germanium and other cubic channels", "design": {"channel": "Si", "host": "Be", "guest": "Si", "share": 0.1, "nitrogen": 0}, "what": "one periodic stack of amorphous Be₀.₉Si₀.₁O₁.₁ and Si(001), with two interfaces", "formula": "Be68O100Si96", "method": "A stack is periodic, with two abrupt interfaces on Si(001), and has no native oxide, interlayer, hydrogen or fixed charge. The insulator has just enough extra anions to take the electrons of the faces' cut bonds. The insulator was melted and quenched between the faces by the learned potential PET-MAD, with every mass set to 25 u, under restraints that keep the channel whole, its back bonds free of anions, the anions apart and the film unpolarised. Then r²SCAN relaxed it for up to about eight steps at one k-point, with the channel's inner planes held, and lined up the two sides by the potentials at their atoms. The insulator's edges are medians over 6 cells of the glass alone, which PET-MAD quenched and r²SCAN relaxed. They are from PBE0 with 1/ε∞ of exact exchange, in one snapshot of PET-MAD's zero-point and 300 K vibrations. The channel's edges are HSE06's at r²SCAN's lattice, with the valence edge raised as spin–orbit coupling raises r²SCAN's. The code is our DFT code, but for the channel's lattice and spin–orbit shift and the glass's ε∞, which are VASP's.", "check_against_measurements": {"summary": "This method failed its check, against internal photoemission from one group on 12 channels and photoemission from seven groups on silicon. Between channels, a change in the insulator's conduction edge over the channel's valence edge was 0.68 eV off (root mean square), where 0.5 was allowed and predicting no change gives 0.70. A change of insulator was 0.69 eV off for electrons, against 0.64, and 0.87 for holes, against 0.92. Without silica, both were about twice as far off as predicting no change. Against internal photoemission, the conduction edges of insulators other than silica lay 0.5 eV too low on silicon, on average, and 0.5 eV too high on germanium. Barriers for holes were 0.7 eV too high on average, and Al₂O₃'s and HfO₂'s on silicon 0.9 to 2.3 eV too high. Nine of the alloy channels weren't compared, SiGe among them. The channel's gap, which the barrier for electrons subtracts, is unchecked, as are the density, the permittivity and the bonds.", "properties": {}}, "caveats": ["The potential feels no long-range field, and it sets where the ions near the interface end up, and so the interface's dipole. Melting eight pairs again in r²SCAN moved their mean barriers by up to 0.7 eV, and the standard errors leave that out.", "A stack has a gap if r²SCAN gives it over 0.3 eV at its one k-point. The others are averaged in, and the mean is unsound if they are the majority.", "By our own rule, a cell is partly crystallised if its cations' strongest Bragg peak is over half a perfect crystal's. Glassy ones have 0.15 to 0.4 of it, and some lie between.", "The hybrid's gaps of these glasses can miss those of real films by about 2 eV either way. Silica's is 9.9 eV against a measured 8.9 (Afanas'ev and Stesmans, 2000)."], "this_stack": {"electron_barrier_ev": 2.738, "hole_barrier_ev": 4.629, "r2scan_gap_at_one_k_point_ev": 1.328}, "mean_of_all_stacks": {"electron_barrier_ev": 2.328, "hole_barrier_ev": 5.038, "percent_with_a_gap": 100.0}, "partly_crystallised": false, "strongest_bragg_peak_of_the_cations": 0.148, "mean_atom_of_the_channel_faces": {"bonds_to_insulator_anions": 2.0, "bonds_to_insulator_cations": 0.062, "bonds_along_the_face": 0.0, "share_with_under_four_bonds": 0.0}, "largest_force_left_ev_angstrom": 0.029, "quench_ps": 14.7, "structure_from_learned_potential": {"lattice_angstrom": [[10.88, 0.0, 0.0], [0.0, 10.88, 0.0], [0.0, 0.0, 30.41]], "sites_fractional": [["Si", 0.0029, 0.0274, 0.4428], ["Si", 0.2103, 0.2308, 0.4467], ["Si", 0.0176, 0.5037, 0.4413], ["Si", 0.2324, 0.7082, 0.4443], ["Si", 0.5228, 0.0341, 0.4445], ["Si", 0.7489, 0.2375, 0.4472], ["Si", 0.5202, 0.5279, 0.4554], ["Si", 0.7391, 0.726, 0.4528], ["Si", 0.1235, 0.3681, 0.3964], ["Si", 0.3687, 0.1316, 0.4044], ["Si", 0.1239, 0.872, 0.4076], ["Si", 0.3831, 0.6168, 0.4017], ["Si", 0.6268, 0.3827, 0.4093], ["Si", 0.8721, 0.131, 0.3964], ["Si", 0.6304, 0.875, 0.4075], ["Si", 0.8692, 0.62, 0.4037], ["Si", 0.9976, 0.2503, 0.3535], ["Si", 0.2488, 0.9976, 0.3601], ["Si", 0.9985, 0.75, 0.36], ["Si", 0.2537, 0.498, 0.3565], ["Si", 0.5004, 0.2565, 0.3608], ["Si", 0.7474, 0.9958, 0.3576], ["Si", 0.5032, 0.7528, 0.3596], ["Si", 0.7463, 0.4976, 0.3589], ["Si", 0.125, 0.125, 0.313], ["Si", 0.375, 0.375, 0.313], ["Si", 0.125, 0.625, 0.313], ["Si", 0.375, 0.875, 0.313], ["Si", 0.625, 0.125, 0.313], ["Si", 0.875, 0.375, 0.313], ["Si", 0.625, 0.625, 0.313], ["Si", 0.875, 0.875, 0.313], ["Si", 0.0, 0.0, 0.2683], ["Si", 0.25, 0.25, 0.2683], ["Si", 0.0, 0.5, 0.2683], ["Si", 0.25, 0.75, 0.2683], ["Si", 0.5, 0.0, 0.2683], ["Si", 0.75, 0.25, 0.2683], ["Si", 0.5, 0.5, 0.2683], ["Si", 0.75, 0.75, 0.2683], ["Si", 0.125, 0.375, 0.2236], ["Si", 0.375, 0.125, 0.2236], ["Si", 0.125, 0.875, 0.2236], ["Si", 0.375, 0.625, 0.2236], ["Si", 0.625, 0.375, 0.2236], ["Si", 0.875, 0.125, 0.2236], ["Si", 0.625, 0.875, 0.2236], ["Si", 0.875, 0.625, 0.2236], ["Si", 0.0, 0.25, 0.1789], ["Si", 0.25, 0.0, 0.1789], ["Si", 0.0, 0.75, 0.1789], ["Si", 0.25, 0.5, 0.1789], ["Si", 0.5, 0.25, 0.1789], ["Si", 0.75, 0.0, 0.1789], ["Si", 0.5, 0.75, 0.1789], ["Si", 0.75, 0.5, 0.1789], ["Si", 0.125, 0.125, 0.1342], ["Si", 0.375, 0.375, 0.1342], ["Si", 0.125, 0.625, 0.1342], ["Si", 0.375, 0.875, 0.1342], ["Si", 0.625, 0.125, 0.1342], ["Si", 0.875, 0.375, 0.1342], ["Si", 0.625, 0.625, 0.1342], ["Si", 0.875, 0.875, 0.1342], ["Si", 0.0051, 0.0007, 0.0885], ["Si", 0.2497, 0.2498, 0.0872], ["Si", 0.0086, 0.4967, 0.087], ["Si", 0.2466, 0.7492, 0.0894], ["Si", 0.5065, 0.9977, 0.0904], ["Si", 0.7501, 0.2511, 0.0893], ["Si", 0.5007, 0.5044, 0.0899], ["Si", 0.7539, 0.7439, 0.0896], ["Si", 0.1318, 0.3742, 0.0372], ["Si", 0.3857, 0.1244, 0.0462], ["Si", 0.1345, 0.8795, 0.0425], ["Si", 0.3708, 0.6237, 0.0452], ["Si", 0.6365, 0.3907, 0.0458], ["Si", 0.879, 0.1287, 0.0451], ["Si", 0.6308, 0.8705, 0.0461], ["Si", 0.8872, 0.6289, 0.0438], ["Si", 0.9757, 0.2677, 0.9961], ["Si", 0.2835, 0.9865, 0.9989], ["Si", 0.9922, 0.7724, 0.9982], ["Si", 0.2919, 0.476, 0.9935], ["Si", 0.5016, 0.2702, 0.0067], ["Si", 0.7813, 0.9756, 0.004], ["Si", 0.4778, 0.7691, 0.0039], ["Si", 0.7828, 0.4908, 0.9975], ["O", 0.1588, 0.2213, 0.8905], ["O", 0.007, 0.4403, 0.4907], ["Be", 0.6544, 0.1084, 0.8615], ["Be", 0.5889, 0.1237, 0.5139], ["O", 0.9074, 0.8408, 0.8667], ["Be", 0.7973, 0.3187, 0.8824], ["Be", 0.7478, 0.0737, 0.5822], ["O", 0.8219, 0.7554, 0.4995], ["Be", 0.6452, 0.2353, 0.6494], ["Be", 0.7055, 0.9569, 0.7304], ["O", 0.1665, 0.7522, 0.5745], ["Be", 0.4388, 0.0744, 0.8956], ["O", 0.3957, 0.5953, 0.7216], ["O", 0.1404, 0.4406, 0.8438], ["Be", 0.3608, 0.631, 0.7724], ["O", 0.0745, 0.5703, 0.7201], ["O", 0.9681, 0.9375, 0.6348], ["Si", 0.7337, 0.7008, 0.7419], ["Si", 0.222, 0.9081, 0.8804], ["O", 0.0429, 0.7078, 0.9546], ["O", 0.8633, 0.6824, 0.7186], ["O", 0.5067, 0.277, 0.6475], ["O", 0.0281, 0.2122, 0.6316], ["Be", 0.6176, 0.8808, 0.5999], ["Be", 0.1498, 0.4178, 0.5073], ["O", 0.2736, 0.5353, 0.945], ["O", 0.6623, 0.7843, 0.8407], ["O", 0.7174, 0.0295, 0.9595], ["Be", 0.5878, 0.7079, 0.8095], ["Be", 0.7827, 0.5349, 0.902], ["O", 0.4563, 0.492, 0.5029], ["O", 0.3922, 0.4017, 0.5828], ["Be", 0.276, 0.7689, 0.5369], ["Si", 0.1985, 0.5817, 0.8448], ["Be", 0.2627, 0.6838, 0.601], ["O", 0.9475, 0.3524, 0.5689], ["O", 0.3404, 0.0043, 0.8689], ["O", 0.2807, 0.1754, 0.6288], ["O", 0.2969, 0.6969, 0.4924], ["O", 0.0966, 0.6599, 0.8727], ["O", 0.1826, 0.2956, 0.6907], ["Be", 0.6952, 0.3449, 0.7247], ["Si", 0.955, 0.1421, 0.7872], ["O", 0.5349, 0.6863, 0.9654], ["Be", 0.8765, 0.5928, 0.6177], ["O", 0.7514, 0.3638, 0.7708], ["Be", 0.8115, 0.5612, 0.8267], ["Be", 0.4058, 0.1858, 0.6572], ["O", 0.5721, 0.239, 0.96], ["Be", 0.217, 0.0464, 0.6203], ["Be", 0.0167, 0.4208, 0.6067], ["O", 0.903, 0.1025, 0.5676], ["Be", 0.8895, 0.3858, 0.7758], ["O", 0.4521, 0.2409, 0.7552], ["O", 0.7074, 0.0662, 0.5323], ["Si", 0.1627, 0.2652, 0.6396], ["O", 0.0056, 0.8793, 0.5441], ["O", 0.7293, 0.2013, 0.8928], ["Be", 0.4645, 0.738, 0.7291], ["O", 0.0966, 0.9861, 0.8942], ["O", 0.535, 0.4207, 0.8138], ["Be", 0.9016, 0.8785, 0.5103], ["Be", 0.2149, 0.355, 0.8134], ["Si", 0.473, 0.2835, 0.8063], ["Be", 0.6443, 0.459, 0.7759], ["O", 0.7224, 0.2431, 0.6915], ["O", 0.6236, 0.6363, 0.466], ["O", 0.2168, 0.955, 0.6584], ["O", 0.5754, 0.0353, 0.9007], ["O", 0.838, 0.6348, 0.872], ["Be", 0.6578, 0.1456, 0.9333], ["Be", 0.3169, 0.9589, 0.8167], ["O", 0.3621, 0.8241, 0.7058], ["Be", 0.6612, 0.6918, 0.9469], ["O", 0.2723, 0.6621, 0.6495], ["O", 0.8253, 0.2567, 0.4939], ["Be", 0.9877, 0.9573, 0.8605], ["O", 0.2475, 0.8046, 0.916], ["O", 0.7437, 0.5637, 0.9505], ["O", 0.9645, 0.5057, 0.6432], ["Be", 0.95, 0.2221, 0.5892], ["Be", 0.4946, 0.406, 0.6197], ["Be", 0.6577, 0.9372, 0.9252], ["O", 0.6005, 0.4475, 0.7268], ["O", 0.2821, 0.9097, 0.5282], ["O", 0.7172, 0.0198, 0.827], ["O", 0.9248, 0.6674, 0.5767], ["O", 0.9803, 0.0383, 0.8208], ["Be", 0.4693, 0.3122, 0.9292], ["Be", 0.8375, 0.1119, 0.5189], ["O", 0.3319, 0.2847, 0.8281], ["O", 0.3952, 0.3625, 0.9826], ["Be", 0.008, 0.695, 0.7139], ["O", 0.7054, 0.8052, 0.9224], ["O", 0.3926, 0.8853, 0.987], ["Be", 0.3308, 0.9532, 0.6897], ["O", 0.162, 0.392, 0.6108], ["O", 0.5752, 0.1857, 0.823], ["O", 0.9228, 0.4985, 0.8074], ["O", 0.7345, 0.9496, 0.6093], ["Be", 0.1492, 0.5235, 0.7579], ["O", 0.1118, 0.1206, 0.459], ["O", 0.7852, 0.9996, 0.6925], ["O", 0.3737, 0.6801, 0.5663], ["O", 0.5802, 0.7491, 0.6154], ["Be", 0.3754, 0.591, 0.6704], ["O", 0.9038, 0.9997, 0.4831], ["Be", 0.3415, 0.5771, 0.5236], ["Be", 0.7908, 0.1339, 0.7109], ["Be", 0.615, 0.6258, 0.6342], ["Si", 0.0915, 0.2917, 0.7327], ["Be", 0.6275, 0.2701, 0.5717], ["Be", 0.8297, 0.9538, 0.6471], ["O", 0.2331, 0.061, 0.958], ["O", 0.7382, 0.5707, 0.618], ["O", 0.5013, 0.5375, 0.6514], ["O", 0.374, 0.0143, 0.7763], ["O", 0.4954, 0.9031, 0.5708], ["O", 0.7018, 0.6092, 0.787], ["Be", 0.3732, 0.5262, 0.9072], ["Be", 0.9908, 0.4017, 0.8392], ["O", 0.7941, 0.509, 0.5323], ["O", 0.964, 0.3669, 0.7227], ["O", 0.7192, 0.443, 0.8699], ["O", 0.9358, 0.3568, 0.8854], ["Be", 0.5365, 0.5488, 0.7046], ["O", 0.0945, 0.7924, 0.6948], ["O", 0.405, 0.2088, 0.9036], ["Be", 0.9901, 0.4841, 0.693], ["O", 0.1161, 0.6146, 0.4492], ["Be", 0.4869, 0.382, 0.5432], ["O", 0.0168, 0.2016, 0.9503], ["O", 0.4847, 0.0205, 0.496], ["O", 0.2262, 0.6051, 0.7904], ["Be", 0.4166, 0.9501, 0.5327], ["Be", 0.7099, 0.8895, 0.8128], ["O", 0.8732, 0.376, 0.9824], ["Be", 0.8455, 0.6406, 0.5357], ["Be", 0.1555, 0.929, 0.5495], ["Be", 0.7164, 0.4935, 0.5758], ["O", 0.6999, 0.1957, 0.605], ["O", 0.6046, 0.0505, 0.7478], ["Be", 0.1528, 0.7053, 0.923], ["O", 0.2197, 0.5051, 0.5377], ["O", 0.1357, 0.0323, 0.5813], ["Si", 0.4596, 0.0928, 0.7452], ["O", 0.4689, 0.7182, 0.7827], ["O", 0.0614, 0.1518, 0.7472], ["O", 0.4872, 0.4373, 0.9038], ["Be", 0.2371, 0.765, 0.6847], ["O", 0.4119, 0.0759, 0.6933], ["O", 0.2142, 0.8687, 0.8287], ["Be", 0.0284, 0.7583, 0.5705], ["O", 0.887, 0.8779, 0.988], ["O", 0.2288, 0.3134, 0.4894], ["O", 0.8205, 0.1304, 0.7619], ["O", 0.333, 0.5843, 0.8643], ["Be", 0.0362, 0.2757, 0.906], ["O", 0.7236, 0.8438, 0.7613], ["Be", 0.1331, 0.106, 0.9254], ["Be", 0.5766, 0.4339, 0.8651], ["Be", 0.0792, 0.9036, 0.6644], ["Be", 0.772, 0.7798, 0.8766], ["Be", 0.9626, 0.7129, 0.8725], ["Be", 0.2613, 0.4286, 0.577], ["Be", 0.9951, 0.9988, 0.5873], ["Be", 0.6859, 0.1099, 0.7896], ["O", 0.6319, 0.1394, 0.4559], ["Be", 0.89, 0.3947, 0.5231], ["O", 0.9658, 0.2833, 0.8051], ["O", 0.6098, 0.6889, 0.7104], ["O", 0.5419, 0.247, 0.5325], ["O", 0.1745, 0.3796, 0.7654], ["Be", 0.2909, 0.2307, 0.8764], ["O", 0.6063, 0.4105, 0.5801], ["Be", 0.4753, 0.7661, 0.5834]]}, "structure_after_r2scan": {"lattice_angstrom": [[10.88, 0.0, 0.0], [0.0, 10.88, 0.0], [0.0, 0.0, 30.41]], "sites_fractional": [["Si", 0.9991, 0.0283, 0.4427], ["Si", 0.2057, 0.2293, 0.4477], ["Si", 0.0122, 0.5042, 0.4413], ["Si", 0.2263, 0.7076, 0.4445], ["Si", 0.518, 0.032, 0.4432], ["Si", 0.7428, 0.2364, 0.4466], ["Si", 0.5156, 0.529, 0.4551], ["Si", 0.7328, 0.7243, 0.4517], ["Si", 0.1208, 0.3681, 0.3973], ["Si", 0.3643, 0.1318, 0.4044], ["Si", 0.1196, 0.872, 0.4079], ["Si", 0.3786, 0.6183, 0.4019], ["Si", 0.6228, 0.3835, 0.4094], ["Si", 0.8697, 0.1322, 0.3963], ["Si", 0.6284, 0.8749, 0.4071], ["Si", 0.8647, 0.6194, 0.4034], ["Si", 0.9972, 0.2502, 0.3534], ["Si", 0.2463, 0.9969, 0.3599], ["Si", 0.9971, 0.7486, 0.3598], ["Si", 0.2519, 0.4965, 0.3566], ["Si", 0.4985, 0.2549, 0.3606], ["Si", 0.7469, 0.9955, 0.3572], ["Si", 0.5019, 0.7514, 0.3592], ["Si", 0.7441, 0.496, 0.3583], ["Si", 0.125, 0.125, 0.313], ["Si", 0.375, 0.375, 0.313], ["Si", 0.125, 0.625, 0.313], ["Si", 0.375, 0.875, 0.313], ["Si", 0.625, 0.125, 0.313], ["Si", 0.875, 0.375, 0.313], ["Si", 0.625, 0.625, 0.313], ["Si", 0.875, 0.875, 0.313], ["Si", 0.0, 0.0, 0.2683], ["Si", 0.25, 0.25, 0.2683], ["Si", 0.0, 0.5, 0.2683], ["Si", 0.25, 0.75, 0.2683], ["Si", 0.5, 0.0, 0.2683], ["Si", 0.75, 0.25, 0.2683], ["Si", 0.5, 0.5, 0.2683], ["Si", 0.75, 0.75, 0.2683], ["Si", 0.125, 0.375, 0.2236], ["Si", 0.375, 0.125, 0.2236], ["Si", 0.125, 0.875, 0.2236], ["Si", 0.375, 0.625, 0.2236], ["Si", 0.625, 0.375, 0.2236], ["Si", 0.875, 0.125, 0.2236], ["Si", 0.625, 0.875, 0.2236], ["Si", 0.875, 0.625, 0.2236], ["Si", 0.0, 0.25, 0.1789], ["Si", 0.25, 0.0, 0.1789], ["Si", 0.0, 0.75, 0.1789], ["Si", 0.25, 0.5, 0.1789], ["Si", 0.5, 0.25, 0.1789], ["Si", 0.75, 0.0, 0.1789], ["Si", 0.5, 0.75, 0.1789], ["Si", 0.75, 0.5, 0.1789], ["Si", 0.125, 0.125, 0.1342], ["Si", 0.375, 0.375, 0.1342], ["Si", 0.125, 0.625, 0.1342], ["Si", 0.375, 0.875, 0.1342], ["Si", 0.625, 0.125, 0.1342], ["Si", 0.875, 0.375, 0.1342], ["Si", 0.625, 0.625, 0.1342], ["Si", 0.875, 0.875, 0.1342], ["Si", 0.0044, 0.0002, 0.0887], ["Si", 0.2491, 0.2503, 0.0874], ["Si", 0.0069, 0.4966, 0.0874], ["Si", 0.2464, 0.7489, 0.0896], ["Si", 0.5051, 0.9988, 0.0902], ["Si", 0.7493, 0.2513, 0.0893], ["Si", 0.5003, 0.5041, 0.0899], ["Si", 0.7525, 0.7446, 0.0901], ["Si", 0.128, 0.3732, 0.0373], ["Si", 0.3821, 0.124, 0.0457], ["Si", 0.1324, 0.8779, 0.0429], ["Si", 0.37, 0.6232, 0.0454], ["Si", 0.6336, 0.3894, 0.0451], ["Si", 0.8762, 0.1265, 0.0451], ["Si", 0.629, 0.87, 0.0464], ["Si", 0.884, 0.6276, 0.0445], ["Si", 0.9721, 0.2652, 0.9966], ["Si", 0.2805, 0.984, 0.9993], ["Si", 0.9904, 0.7688, 0.9993], ["Si", 0.2849, 0.4781, 0.9947], ["Si", 0.495, 0.2715, 0.0066], ["Si", 0.7799, 0.9721, 0.0043], ["Si", 0.4768, 0.7684, 0.0043], ["Si", 0.7811, 0.4892, 0.9981], ["O", 0.15, 0.2114, 0.8892], ["O", 0.9996, 0.4386, 0.4907], ["Be", 0.6476, 0.1023, 0.8615], ["Be", 0.5815, 0.1207, 0.5121], ["O", 0.9038, 0.8324, 0.8646], ["Be", 0.7886, 0.3123, 0.8831], ["Be", 0.7375, 0.0681, 0.581], ["O", 0.8165, 0.7537, 0.4985], ["Be", 0.6347, 0.2299, 0.6489], ["Be", 0.6973, 0.9525, 0.729], ["O", 0.1569, 0.7424, 0.5752], ["Be", 0.4313, 0.0645, 0.8956], ["O", 0.3874, 0.5879, 0.7212], ["O", 0.1328, 0.4322, 0.843], ["Be", 0.3532, 0.6231, 0.772], ["O", 0.0646, 0.5663, 0.7195], ["O", 0.9604, 0.9311, 0.6329], ["Si", 0.725, 0.697, 0.7401], ["Si", 0.2181, 0.8933, 0.8806], ["O", 0.0426, 0.6989, 0.9567], ["O", 0.8544, 0.6787, 0.7168], ["O", 0.496, 0.2718, 0.6479], ["O", 0.0166, 0.2087, 0.6317], ["Be", 0.6085, 0.8756, 0.5985], ["Be", 0.1428, 0.4174, 0.5065], ["O", 0.263, 0.5406, 0.9457], ["O", 0.656, 0.7795, 0.8396], ["O", 0.7123, 0.0251, 0.9599], ["Be", 0.5802, 0.7029, 0.8088], ["Be", 0.7758, 0.5278, 0.9017], ["O", 0.4507, 0.491, 0.5028], ["O", 0.3839, 0.3953, 0.5821], ["Be", 0.2639, 0.7669, 0.5378], ["Si", 0.19, 0.5741, 0.8441], ["Be", 0.2529, 0.6735, 0.6005], ["O", 0.9345, 0.3484, 0.5689], ["O", 0.3366, 0.9894, 0.8689], ["O", 0.2704, 0.1712, 0.6287], ["O", 0.2918, 0.698, 0.4929], ["O", 0.0896, 0.6492, 0.873], ["O", 0.1724, 0.298, 0.6887], ["Be", 0.6872, 0.34, 0.7243], ["Si", 0.9487, 0.1352, 0.7853], ["O", 0.5349, 0.6869, 0.9655], ["Be", 0.868, 0.5908, 0.6161], ["O", 0.7425, 0.3571, 0.7709], ["Be", 0.8118, 0.5667, 0.8231], ["Be", 0.3943, 0.1812, 0.6574], ["O", 0.5621, 0.2349, 0.9594], ["Be", 0.2084, 0.0431, 0.618], ["Be", 0.0067, 0.4184, 0.605], ["O", 0.8924, 0.0983, 0.5675], ["Be", 0.8811, 0.379, 0.7749], ["O", 0.4438, 0.234, 0.7549], ["O", 0.6984, 0.0622, 0.5314], ["Si", 0.1519, 0.2615, 0.6379], ["O", 0.0016, 0.8774, 0.5424], ["O", 0.7231, 0.193, 0.8929], ["Be", 0.4542, 0.7326, 0.7284], ["O", 0.0928, 0.9746, 0.893], ["O", 0.5271, 0.415, 0.8135], ["Be", 0.8968, 0.8758, 0.5083], ["Be", 0.2063, 0.3476, 0.812], ["Si", 0.4651, 0.2773, 0.8058], ["Be", 0.6363, 0.4527, 0.7759], ["O", 0.7133, 0.239, 0.6908], ["O", 0.6175, 0.6375, 0.4676], ["O", 0.2094, 0.9498, 0.6554], ["O", 0.5688, 0.0288, 0.901], ["O", 0.8308, 0.6274, 0.8707], ["Be", 0.6503, 0.1404, 0.9337], ["Be", 0.3122, 0.9462, 0.8171], ["O", 0.351, 0.8175, 0.7051], ["Be", 0.6616, 0.69, 0.9472], ["O", 0.2629, 0.6517, 0.6494], ["O", 0.8167, 0.2538, 0.4942], ["Be", 0.9861, 0.9475, 0.858], ["O", 0.2447, 0.7915, 0.9166], ["O", 0.7431, 0.5623, 0.9507], ["O", 0.9555, 0.5026, 0.642], ["Be", 0.9389, 0.2182, 0.5888], ["Be", 0.4862, 0.3991, 0.6186], ["Be", 0.6539, 0.9326, 0.9254], ["O", 0.5931, 0.4434, 0.7267], ["O", 0.2726, 0.9082, 0.5288], ["O", 0.7095, 0.0145, 0.8264], ["O", 0.9155, 0.6662, 0.5753], ["O", 0.9774, 0.0306, 0.8185], ["Be", 0.4594, 0.3037, 0.9281], ["Be", 0.8284, 0.1089, 0.5178], ["O", 0.3237, 0.2784, 0.8273], ["O", 0.3868, 0.3638, 0.9832], ["Be", 0.9993, 0.691, 0.712], ["O", 0.7046, 0.8019, 0.9212], ["O", 0.3904, 0.8836, 0.9873], ["Be", 0.321, 0.946, 0.6876], ["O", 0.1517, 0.386, 0.6081], ["O", 0.5671, 0.1803, 0.823], ["O", 0.9169, 0.4921, 0.8061], ["O", 0.7254, 0.9436, 0.6083], ["Be", 0.1401, 0.5177, 0.7568], ["O", 0.1076, 0.119, 0.4613], ["O", 0.7772, 0.9949, 0.6911], ["O", 0.3652, 0.6769, 0.5669], ["O", 0.5693, 0.7455, 0.6154], ["Be", 0.3666, 0.5815, 0.6698], ["O", 0.8982, 0.9994, 0.4829], ["Be", 0.3347, 0.5768, 0.5226], ["Be", 0.7826, 0.1293, 0.7095], ["Be", 0.6048, 0.6197, 0.6318], ["Si", 0.082, 0.2883, 0.7307], ["Be", 0.6181, 0.2643, 0.5706], ["Be", 0.8218, 0.9477, 0.6456], ["O", 0.2276, 0.0525, 0.9572], ["O", 0.7295, 0.5676, 0.6165], ["O", 0.4934, 0.5313, 0.6508], ["O", 0.3673, 0.0069, 0.7769], ["O", 0.4873, 0.8993, 0.5698], ["O", 0.6974, 0.6058, 0.7859], ["Be", 0.3629, 0.5219, 0.9072], ["Be", 0.9829, 0.3937, 0.8386], ["O", 0.7858, 0.5059, 0.5315], ["O", 0.9539, 0.3636, 0.7218], ["O", 0.7066, 0.4326, 0.8734], ["O", 0.9282, 0.3495, 0.8847], ["Be", 0.5291, 0.5435, 0.7037], ["O", 0.0869, 0.7871, 0.6929], ["O", 0.3951, 0.1993, 0.903], ["Be", 0.9805, 0.4806, 0.6917], ["O", 0.1104, 0.6142, 0.4518], ["Be", 0.4774, 0.378, 0.5415], ["O", 0.0116, 0.1978, 0.9507], ["O", 0.477, 0.0165, 0.4947], ["O", 0.2187, 0.5968, 0.7897], ["Be", 0.4088, 0.9468, 0.5313], ["Be", 0.7025, 0.8848, 0.8117], ["O", 0.8712, 0.3748, 0.9827], ["Be", 0.8376, 0.6375, 0.5339], ["Be", 0.1446, 0.9409, 0.5447], ["Be", 0.7084, 0.4887, 0.5744], ["O", 0.687, 0.1882, 0.6046], ["O", 0.5961, 0.0453, 0.7471], ["Be", 0.1589, 0.6853, 0.9276], ["O", 0.2133, 0.5042, 0.5371], ["O", 0.1246, 0.0357, 0.5794], ["Si", 0.4501, 0.0855, 0.7448], ["O", 0.4609, 0.7111, 0.7824], ["O", 0.0531, 0.1479, 0.7448], ["O", 0.4731, 0.4294, 0.9034], ["Be", 0.2276, 0.7542, 0.6841], ["O", 0.4007, 0.0695, 0.6932], ["O", 0.2102, 0.8539, 0.8288], ["Be", 0.0213, 0.7555, 0.569], ["O", 0.8858, 0.8749, 0.9879], ["O", 0.2228, 0.3101, 0.4914], ["O", 0.8129, 0.1236, 0.7607], ["O", 0.3243, 0.5769, 0.8637], ["Be", 0.0279, 0.2674, 0.9057], ["O", 0.7155, 0.8393, 0.7602], ["Be", 0.1289, 0.0956, 0.9241], ["Be", 0.5666, 0.4274, 0.8657], ["Be", 0.0729, 0.8963, 0.6615], ["Be", 0.7672, 0.7738, 0.8753], ["Be", 0.9584, 0.705, 0.8731], ["Be", 0.2534, 0.4222, 0.5748], ["Be", 0.9857, 0.9953, 0.5858], ["Be", 0.678, 0.1047, 0.789], ["O", 0.626, 0.1379, 0.456], ["Be", 0.881, 0.3902, 0.5218], ["O", 0.9574, 0.2757, 0.804], ["O", 0.5997, 0.6844, 0.7099], ["O", 0.5327, 0.2433, 0.5314], ["O", 0.1649, 0.3736, 0.7642], ["Be", 0.282, 0.2236, 0.8754], ["O", 0.5992, 0.4043, 0.5803], ["Be", 0.4653, 0.7637, 0.583]]}, "definitions": "The barrier for holes is the channel's valence edge less the insulator's, and that for electrons is the insulator's conduction edge less the channel's. By our own rule, the glass's valence edge passes over one filled level for every 20 anions, which in oxides usually puts it 0.2 to 0.7 eV under the highest, and with nitrogen can put it further. Its conduction edge passes over up to as many empty levels that are spread over fewer than ten atoms.", "run_times": ["r²SCAN and HSE06 on the channel's crystal in our DFT code (8 atoms): 26 s on 16 vCPUs (Intel Xeon).", "melt, quench and vibrations of the glass with PET-MAD, 6 runs (145 atoms): 2,583 to 5,007 s each on 4 vCPUs (AMD EPYC).", "r²SCAN relaxation of the glass in our DFT code, 6 runs (145 atoms): 66 to 202 s each on 16 vCPUs (AMD EPYC).", "levels of the glass in our DFT code, once with HSE06 and twice with dielectric-dependent PBE0, 6 runs (145 atoms): 202 to 421 s each on 16 vCPUs (AMD EPYC, Intel Xeon).", "melt and quench of the insulator on the channel with PET-MAD, 10 runs (264 atoms): 854 to 2,635 s each on 16 vCPUs (AMD EPYC, Intel Xeon).", "r²SCAN relaxation of the stack in our DFT code, 10 runs (264 atoms): 91 to 209 s each on 16 vCPUs (AMD EPYC, Intel Xeon)."]}